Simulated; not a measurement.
{"formula": "TiAu6In2", "space_group": "C2/m", "property": "relaxed structure and formation energy", "method": {"name": "r²SCAN", "program": "our DFT code", "known_error": "On alloys and other crystals with few anions or none in our tests, it missed measured formation enthalpies by 0.05 eV per atom and volumes by 1.5% on average. Its competing phases and elements may have used any of our builds. Put on one zero, their energies agreed within 0.13 meV per atom in nine of ten, but about one magnetic run in fifty ended in another state."}, "notes": ["A learned potential took the relaxation's first steps, and DFT finished it. No distortion of lower symmetry was looked for, except any that an order of spins or orbitals brings, so the crystal may be unstable against one.", "The values with spin–orbit coupling rest on a further run, with no atom moved. All the others leave it out. In our tests on six compounds, our DFT code and VASP differed by 0.01 eV per atom on average in the coupling's effect on the formation energy.", "The hull is built from a list of measured and predicted phases of these elements, in the same method. Most of those were relaxed by a learned potential and then loosely by DFT, which in a few left the potential's cell as it was.", "In our tests the cohesive energies of 22 transition metals missed by 0.4 eV per atom on average, and a compound carries its elements' errors in proportion.", "The states at the Fermi level are averaged over about 0.1 eV.", "A label such as Au1 counts that element's sites, in the structure's order.", "The formation energy is relative to ω-Ti (lower in r²SCAN than its usual form), fcc Au and tetragonal In.", "Our list of phases has no other structure of this formula, so none was compared."], "structure": {"cell": {"a": 4.982, "b": 15.602, "c": 4.928, "beta": 119.87}, "sites": [["Ti", "2a", 0, 0, 0], ["Au", "4i", 0.3326, 0, 0.6663], ["Au", "8j", 0.1747, 0.3386, 0.8369], ["In", "4h", 0, 0.1637, 0.5]], "relaxed_in": "r²SCAN", "before_relaxation": {"source": "a calculated one from the Alexandria database", "space_group": "C2/m", "cell": {"a": 5.077, "b": 15.49, "c": 4.98, "beta": 119.66}, "sites": [["Ti", "2a", 0, 0, 0], ["Au", "4i", 0.3326, 0, 0.6662], ["Au", "8j", 0.1762, 0.3384, 0.8379], ["In", "4h", 0, 0.1642, 0.5]]}}, "values": {"formation_energy_eV_per_atom": -0.22, "energy_above_hull_meV_per_atom": 74, "cohesive_energy_eV_per_atom": 3.56, "band_gap_eV": 0.0, "states_at_fermi_level_per_eV_per_atom": 0.4, "unenhanced_sommerfeld_coefficient_mJ_per_K2_per_mol_of_atoms": 0.94, "density_g_per_cm3": 14.59, "volume_Å3_per_atom": 18.45, "magnetic_order": "none", "formation_energy_with_spin_orbit_eV_per_atom": -0.232, "band_gap_with_spin_orbit_eV": 0.0, "states_at_fermi_level_with_spin_orbit_per_eV_per_atom": 0.4, "dimensions_of_bonding": 3, "is_polar": false, "nearest_neighbours_Å": {"Au–Au": 2.81, "Au–In": 2.83, "Ti–Au": 2.85}, "neighbours": {"Ti": "10 Au (2 at 2.85, 2 at 2.86 and 6 at 2.88 Å)", "Au1": "3 Ti (1 at 2.85, 1 at 2.86 and 1 at 2.88 Å), 5 Au at 2.85 to 2.92 Å and 2 In at 2.93 Å", "Au2": "5 Au at 2.81 to 3.10 Å, 4 In at 2.83 to 3.09 Å and 1 Ti at 2.88 Å", "In": "10 Au at 2.83 to 3.09 Å"}, "shortest_distances_of_other_pairs_Å": {"Ti–In": 3.55, "In–In": 3.67}, "lowest_mixture_of_other_formulas": [{"formula": "TiAu4", "space_group": "I4/m", "share_of_atoms": 0.556, "formation_energy_eV_per_atom": -0.305, "structure_is_from": "the Materials Project"}, {"formula": "AuIn", "space_group": "Cmcm", "share_of_atoms": 0.444, "formation_energy_eV_per_atom": -0.28, "structure_is_from": "our own calculations"}], "energy_above_that_mixture_meV_per_atom": 74}, "notes_on_the_results": {"notes": ["No order of the spins is lower than this one, of those found from eight collinear starts. One start in a larger cell lost its opposed spins and ended 136 meV per Ti below this state, in a structure of lower symmetry. That is no order of the spins, and isn't counted."]}, "run_times": {"relaxation_and_ground_state": ["The learned potential PET-MAD, first guess at the structure, which DFT may not use (9 atoms): 13 s on 4 vCPUs (AMD EPYC).", "Our DFT code, r²SCAN single point, 5 runs (9 atoms): from 21 s to 52 s (both of those: 192 k-points, spin-polarised, light settings) on 4 vCPUs, summing to 2.6 min.", "Our DFT code, r²SCAN single point, 7 runs: from 17 s (18 atoms, 96 k-points, spin-polarised, light settings) to 1.8 min (18 atoms, 300 k-points, spin-polarised) on 16 vCPUs, summing to 5.5 min.", "Our DFT code, r²SCAN relaxation, 4 runs: from 17 s (9 atoms, 600 k-points, 5 steps) to 4.9 min (18 atoms, 300 k-points, spin-polarised, 10 steps) on 16 vCPUs, summing to 9.8 min.", "Our DFT code, r²SCAN single point with band energies (9 atoms, 280 k-points, bands at 398 k-points): 29 s on 16 vCPUs (Intel Xeon).", "Our DFT code, r²SCAN single point with density of states (9 atoms, 120 k-points, 960-point k-mesh for the density of states): 14 s on 16 vCPUs (Intel Xeon).", "Our DFT code, r²SCAN+SOC single point with density of states (9 atoms, 120 k-points, 960-point k-mesh for the density of states): 2.4 min on 16 vCPUs (Intel Xeon).", "Together these used 5.1 vCPU-hours."]}}